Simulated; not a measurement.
{"series": "an adatom's exchange into the top layer, as the top layers change (dopant: Te; crystal: Si; face: (001)-2×1; cover: none)", "what_changes": "the top layers", "about": "These values are gathered from the members' own records, and the series may have further members that aren't given here. A pair of members is compared in the methods that have both. The methods disagree on it if two put it in opposite orders, each by more than any stated margin, and it's otherwise too close to tell if one is within that margin. Signs are counted likewise. A percentage is null where the mean size is within the margin. Agreement between methods doesn't show that they're right.", "quantities": [{"quantity": "the barrier from the lowest earlier minimum on the surface to the saddle, in eV"}, {"quantity": "the largest rise on the whole way from the reactants to the products, any desorption included, in eV"}, {"quantity": "the reaction energy, in eV", "methods_and_checks": ["Plane-wave PAW DFT on slabs in the DFT code, with no zero-point terms. A learned potential proposed the structures, r²SCAN+rVV10 converged them, and any other method is a single point on those. This sort of step hasn't been checked against measurements. Where 17 of our saddles' energies from the gas were set against experiments, mostly for small molecules on silicon and metals, r²SCAN+rVV10 was off by 0.38 eV on average (70% of their mean size), and too low in 16. On the same structures the error was 0.30 eV (55%) in rev-vdW-DF2, 0.28 eV (51%) in RPBE. RPBE has no dispersion term, so can put a state that dispersion binds, as it does a large adsorbed molecule, far too high. The methods' agreement is therefore also counted without it."], "members": [{"member": "the crystal's own", "note": "Its own record lists a doubt. ", "r²SCAN+rVV10": 0.42, "HSE06-D3(BJ)": 0.4, "rev-vdW-DF2": 0.32, "RPBE": 0.47}, {"member": "with its top layer of As", "note": "Its own record lists a doubt. ", "r²SCAN+rVV10": 0.92, "HSE06-D3(BJ)": 0.91, "rev-vdW-DF2": 0.86, "RPBE": 0.85}, {"member": "with its top layer of Ge", "r²SCAN+rVV10": -0.28, "HSE06-D3(BJ)": -0.33, "rev-vdW-DF2": -0.47, "RPBE": -0.29}, {"member": "with its top layer of Sb", "note": "Its own record lists a doubt. ", "r²SCAN+rVV10": 0.72, "HSE06-D3(BJ)": 0.72, "rev-vdW-DF2": 0.65, "RPBE": 0.64}], "agreement": {"margin": 0.03, "all methods but RPBE": {"on_each_member's_sign": {"agree": 4, "disagree": 0}, "on_each_pair's_order": {"agree": 6, "disagree": 0}}, "all methods": {"on_each_member's_sign": {"agree": 4, "disagree": 0}, "on_each_pair's_order": {"agree": 6, "disagree": 0}}, "HSE06-D3(BJ) against r²SCAN+rVV10": {"on_each_member's_sign": {"agree": 4, "disagree": 0}, "on_each_pair's_order": {"agree": 6, "disagree": 0}, "mean_difference": -0.02, "mean_absolute_difference_as_percent_of_the_mean_size": 3.4, "mean_absolute_difference_in_changes_between_members_as_percent_of_their_mean_size": 4.1}, "rev-vdW-DF2 against r²SCAN+rVV10": {"on_each_member's_sign": {"agree": 4, "disagree": 0}, "on_each_pair's_order": {"agree": 6, "disagree": 0}, "mean_difference": -0.105, "mean_absolute_difference_as_percent_of_the_mean_size": 17.9, "mean_absolute_difference_in_changes_between_members_as_percent_of_their_mean_size": 10.8}, "RPBE against r²SCAN+rVV10": {"on_each_member's_sign": {"agree": 4, "disagree": 0}, "on_each_pair's_order": {"agree": 6, "disagree": 0}, "mean_difference": -0.0275, "mean_absolute_difference_as_percent_of_the_mean_size": 9.0, "mean_absolute_difference_in_changes_between_members_as_percent_of_their_mean_size": 11.5}}}]}